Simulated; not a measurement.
{"formula": "Ba4CaF10", "space_group": "I4/m", "property": "lattice thermal conductivity", "of": {"temperature_K": 300}, "method": {"name": "the phonons' Boltzmann equation with three-phonon, four-phonon and isotope scattering, and wave-like tunnelling between branches, on forces from r²SCAN", "program": "The DFT code, phono3py 4.13 and FourPhonon 1.3, with our own scripts for the force constants", "known_error": "In our test of r²SCAN near 300 K on 7 crystals with such strongly damped phonons, it was typically a factor of 1.4 from the measured value, and mostly too low."}, "notes": ["Ba and Ca are ordered here on sites with like surroundings, over which a real sample may mix them at random. The conductivity is the ordered model's. Scattering by disorder is left out, so the disordered alloy's may be several times lower, above all where it mixes unlike masses.", "The conductivity is a mean over directions, for the perfect lattice as it is at 0 K, whether or not that survives to this temperature.", "The force constants were fitted to the forces in 92 randomly displaced supercells, with Born charges found by perturbation theory with r²SCAN.", "The strongest bonds set the cubic forces' share, which says little of a loosely held atom.", "The carriers' medians are weighted by the heat that each mode carries, and that of the free path needn't be the product of the other two. These medians follow whichever modes still carry the heat, so more scattering can raise them.", "Branches are counted from the lowest at each wavevector.", "The phonons' mesh has 450 wavevectors, and a listed mode's share of the heat is that of all its equivalent wavevectors together. The modes nearest Γ also stand for the longer waves that the mesh misses, so their shares, and those of the lowest frequencies, depend on the mesh.", "Tunnelling between branches is in the conductivity, and is left out of the shares of the heat and of the medians.", "An element's sites are numbered in the order in which the structure lists them.", "Wavevectors q are in the reciprocal axes of the conventional cell.", "The remaining notes are on the crystal's structure and ground state.", "The gap of a halide in r²SCAN is typically 25 to 35% too narrow, by our tests."], "caution": "Some of these results are doubtful; see the notes after them.", "values": {"conductivity_W_per_m_K": 2.2, "conductivity_by_axis_W_per_m_K": {"a": 2.1, "b": 2.1, "c": 2.4}, "isotopically_pure_conductivity_W_per_m_K": 2.2, "conductivity_in_100_nm_grains_W_per_m_K": 1.6, "conductivity_by_axis_within_one_100_nm_grain_W_per_m_K": {"a": 1.6, "b": 1.6, "c": 1.7}, "frequency_below_which_heat_is_carried_in_100_nm_grains_cm-1": {"50%": 51, "90%": 122}, "percent_of_heat_by_the_lowest_three_branches_in_100_nm_grains": 73, "lattice_thermal_diffusivity_mm2_per_s": 1.1, "isochoric_heat_capacity_MJ_per_m3_K": 2.08, "heat_carriers": {"median_free_path_nm": 25, "median_speed_km_per_s": 2.3, "median_lifetime_ps": 9.5, "percent_of_heat_capacity_that_carries_half_the_heat": 0.6}, "frequency_below_which_heat_is_carried_cm-1": {"50%": 42, "90%": 100}, "percent_of_heat_by_frequency_cm-1": {"0 to 20": 6, "20 to 40": 42, "40 to 60": 23, "60 to 80": 13, "80 to 100": 7, "100 to 120": 3, "120 to 140": 2, "140 to 160": 0, "160 to 180": 1, "over 180": 4}, "percent_of_heat_by_branch": {"1": 19, "2": 31, "3": 31, "4": 3, "5": 2, "6": 2, "7 to 45": 12}, "modes_that_carry_the_most_heat": [{"branch": 2, "at": "q = (1/5, 0, 1/9)", "equivalent_wavevectors": 8, "frequency_cm-1": 22, "speed_km_per_s": 2.3, "lifetime_ps": 63, "percent_of_heat": 7.7}, {"branch": 3, "at": "q = (1/5, 0, 0)", "equivalent_wavevectors": 4, "frequency_cm-1": 32, "speed_km_per_s": 4.5, "lifetime_ps": 27, "percent_of_heat": 7.5}, {"branch": 3, "at": "q = (0, 0, 1/9)", "equivalent_wavevectors": 2, "frequency_cm-1": 29, "speed_km_per_s": 4.6, "lifetime_ps": 52, "percent_of_heat": 6.3}, {"branch": 3, "at": "q = (1/5, 0, 1/9)", "equivalent_wavevectors": 8, "frequency_cm-1": 42, "speed_km_per_s": 4.4, "lifetime_ps": 9.4, "percent_of_heat": 4.0}, {"branch": 3, "at": "q = (1/5, 1/5, 0)", "equivalent_wavevectors": 4, "frequency_cm-1": 44, "speed_km_per_s": 4.3, "lifetime_ps": 13, "percent_of_heat": 2.7}, {"branch": 2, "at": "q = (1/5, 1/5, 1/9)", "equivalent_wavevectors": 8, "frequency_cm-1": 28, "speed_km_per_s": 2.3, "lifetime_ps": 23, "percent_of_heat": 2.4}, {"branch": 2, "at": "q = (1/5, 1/5, 0)", "equivalent_wavevectors": 4, "frequency_cm-1": 24, "speed_km_per_s": 2.4, "lifetime_ps": 38, "percent_of_heat": 2.4}, {"branch": 2, "at": "q = (1/5, 0, 0)", "equivalent_wavevectors": 4, "frequency_cm-1": 16, "speed_km_per_s": 2.3, "lifetime_ps": 24, "percent_of_heat": 1.9}], "heat_capacity_weighted_anharmonic_linewidth_percent_of_frequency": 4.8, "cubic_forces_at_classical_thermal_displacements_percent_of_harmonic": 23, "four_phonon_percent_of_heat_carrying_phonons_scattering": 7, "tunnelling_percent_of_conductivity": 15}, "structure": {"cell": {"a": 9.548, "c": 6.061}, "sites": [["Ba", "8h", 0.2044, 0.3981, 0], ["Ca", "2a", 0, 0, 0], ["F", "4d", 0, 0.5, 0.25], ["F", "16i", 0.0938, 0.1874, 0.2326]], "relaxed_in": "r²SCAN", "starting_structure": "a calculated one from the Alexandria database"}, "ground_state": {"method": "r²SCAN", "program": "dft", "energy_above_hull_meV_per_atom": 31, "magnetic_order": "none"}, "notes_on_the_results": {"notes": ["The conductivity would be 7% higher without four-phonon scattering, and unchanged in the relaxation-time approximation.", "Our own correction for the longest sound waves, which phono3py's mesh samples poorly, gives 14% of the conductivity.", "The grains' walls are taken to scatter every phonon. The conductivity in grains includes 0.33 W/(m K) of tunnelling, which was calculated again with the walls' scattering added to the modes' widths. The values by axis within one grain include tunnelling.", "Tunnelling isn't calculated again for the mean values without four-phonon scattering and with one isotope of each element, but is held at 0.33 W/(m K).", "By the fitted force constants, the lowest optical mode at Γ is 90 cm⁻¹, moving the atoms mostly perpendicular to c, with 95% of its kinetic energy on Ba; and the lowest mode of the waves that double the cell, at q = (1/2, 1/2, 0), is 52 cm⁻¹, moving the atoms mostly along c, with 77% of its kinetic energy on Ba and 23% on F (17% on F2). A mode can be low because its atoms are heavy, so these shares needn't show which atom is held most loosely.", "At 300 K its phonons are strongly damped. Heat then also shifts their frequencies, which is left out, and can change the value by a third or more.", "A separate calculation of its harmonic spectrum, by frozen waves, found no imaginary mode at its own wavevectors."]}, "run_times": {"this_property": ["Drawing of randomly displaced supercells: 2 s on 4 vCPUs (AMD EPYC).", "r²SCAN single point, 90 runs: from 6 s (60 atoms, 4 k-points) to 23 s (75 atoms, 2×2×2 k-mesh) on 16 vCPUs (AMD EPYC), summing to 15 min.", "r²SCAN single point, 6 runs: from 12 s to 16 s (both of those: 45 atoms, 4 k-points) on 4 vCPUs (AMD EPYC), summing to 81 s.", "r²SCAN DFPT permittivity and Born charges with their ground state (15 atoms, 32 k-points, further k-points of its own for the field's response): 11 s on 16 vCPUs (AMD EPYC).", "phono3py and FourPhonon, phonon Boltzmann transport with three-phonon scattering and randomly sampled four-phonon processes, after a fit of force constants to given forces (15 atoms, 450 three-phonon q-points): 6.0 min on 16 vCPUs (AMD EPYC).", "Together these used 5.8 vCPU-hours."]}}